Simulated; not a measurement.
{"formula": "Ba2CaPd4Sb3", "space_group": "P-4m2", "property": "optical response and colour of a metal", "method": {"name": "r²SCAN+rVV10", "program": "dft", "known_error": "In our tests on 21 metals, its reflectance near 633 nm missed the measured one by 4 percentage points in the median, but by 19 to 28 in copper, TiN and AuAl₂, and in an earlier test by 38 in VN."}, "notes": ["The spectrum is that of independent particles, without local fields or spin–orbit coupling. The free electrons' damping isn't calculated, but taken as 0.1 eV. The transitions between bands are smeared by 0.1 eV, and their lifetimes, which would smooth peaks and dips, are left out.", "A reflectance is a flat surface's at normal incidence, and the colour is that of its mirror reflection in daylight. They and ε are means over polarisations. The film is free-standing and has that mean ε, and the sunlight is AM1.5G. The sphere is far smaller than the wavelength, and a value for a range is a mean over photon energy. The dip is the lowest clear local minimum from 390 to 750 nm, and its place is only rough.", "The lowest plasmon is taken as the first energy at which ε₁ rises through zero with an ε₂ under 2, or under 5 if that zero is sharp. The strongest peak of energy loss can lie far higher. Over 8 eV ε₁ often grazes zero, so the plasmon can be many eV wide, and another zero could have counted. Its energy hasn't been tested against measurement."], "structure": {"cell": {"a": 4.704, "c": 11.11}, "sites": [["Ba", "2g", 0, 0.5, 0.2665], ["Ca", "1a", 0, 0, 0], ["Pd", "1c", 0.5, 0.5, 0.5], ["Pd", "1d", 0, 0, 0.5], ["Pd", "2g", 0, 0.5, 0.8604], ["Sb", "1b", 0.5, 0.5, 0], ["Sb", "2g", 0, 0.5, 0.6205]], "relaxed_in": "r²SCAN+rVV10", "starting_structure": "a calculated one from the Alexandria database"}, "values": {"unscreened_plasma_energy_of_free_electrons_eV": 3.13, "least_unscreened_plasma_energy_over_polarisations_eV": 2.36, "polarisation_of_plasmon_and_onset": "across c", "lowest_plasmon_eV": 11.99, "interband_onset_eV": null, "reflectance_percent": {"450 nm": 34, "550 nm": 34, "633 nm": 48, "650 nm": 49}, "permittivity_at_633_nm": {"ε1": 0.07, "ε2": 11}, "dip_in_reflectance": {"wavelength_nm": 520, "reflectance_percent": 33}, "interband_ε2": {"0.5 eV": 36, "0.75 eV": 26, "1 eV": 16, "1.25 eV": 13, "1.5 eV": 18, "2 eV": 10, "3 eV": 11, "5 eV": 6.4}, "colour_CIELAB": {"L*": 68, "a*": 11, "b*": 4, "C*": 11}, "sunlight_absorbed_by_an_opaque_piece_percent": 54, "daylight_through_a_10_nm_film_percent": 46, "width_of_hyperbolic_range_eV": 0.0, "absorption_of_a_small_sphere_in_water_um2_per_um3": {"400 to 700 nm": 19, "700 to 1350 nm": 8.0}, "mean_interband_ε2_from_800_to_2500_nm": 21}, "ground_state": {"method": "r²SCAN+rVV10", "program": "dft", "energy_above_hull_meV_per_atom": 21, "magnetic_order": "none"}, "notes_on_the_results": {"notes": ["The free electrons' plasma energy is 3.13 eV (3.5 across c and 2.4 along c). The plasmon is given for light polarised across c, where the crystal conducts best. That polarisation's ε₁ first rises through zero at 1.22 eV, but with an ε₂ of 7.7 that is too damped to count as a plasmon. The lowest zero that is sharp, or has little loss, is the plasmon at 11.99 eV.", "Up to 8 eV, the mean ε₂ of the transitions between bands has local peaks of 19 at 1.5 eV and 11 at 3.0 eV. For light polarised across c, the ε₂ of the transitions between bands is already over 1 at 0.3 eV, the lowest energy that is looked at, so no onset is given. A clear window, in which it stays under 1 just above the plasmon, is looked for only where the plasmon lies under 5 eV.", "At 633 nm, by axis, ε is 3.5 + 12i across c and −6.9 + 7.8i along c. Depending on the polarisation, it reflects 41% across c and 62% along c, a contrast of 21 points.", "Between 0.5 and 5 eV, a small sphere of it in water absorbs with its most prominent peak at 2.15 eV, where its cross-section for each volume is 25 μm² per μm³ and ε is −2.5 + 5.3i for the polarisation that absorbs most. By 5 eV that cross-section has risen further, to 53. The sphere's plasmon needs ε₁ near −3.5 and a small ε₂.", "From 1.43 eV to 2.26 eV, ε₁ is negative for one polarisation and positive for another, and that is the widest of several such stretches. But to count as hyperbolic it has to be larger in size than ε₂ in both, and no such range is 0.05 eV wide. Within that stretch it comes nearest at 1.60 eV, where ε is 7.2 + 11i across c and −18 + 25i along c."]}, "run_times": {"this_property": ["r²SCAN+rVV10 single point with independent-particle optics (10 atoms, 256 k-points, 128-point k-mesh for the optics, 180 bands, k·p interpolation between the k-points): 2.3 min on 4 vCPUs (AMD EPYC)."]}}